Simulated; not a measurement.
{"formula": "MgRh4Zn2In", "space_group": "P4/mmm", "property": "optical response and colour of a metal", "method": {"name": "r²SCAN", "program": "dft", "known_error": "In our tests on 21 metals, its reflectance near 633 nm missed the measured one by 4 percentage points in the median, but by 19 to 28 in copper, TiN and AuAl₂, and in an earlier test by 38 in VN."}, "notes": ["The spectrum is that of independent particles, without local fields or spin–orbit coupling. The free electrons' damping isn't calculated, but taken as 0.1 eV. The transitions between bands are smeared by 0.1 eV, and their lifetimes, which would smooth peaks and dips, are left out.", "A reflectance is a flat surface's at normal incidence, and the colour is that of its mirror reflection in daylight. They and ε are means over polarisations. The film is free-standing and has that mean ε, and the sunlight is AM1.5G. The sphere is far smaller than the wavelength, and a value for a range is a mean over photon energy.", "The lowest plasmon is taken as the first energy at which ε₁ rises through zero with an ε₂ under 2, or under 5 if that zero is sharp. The strongest peak of energy loss can lie far higher. Over 8 eV ε₁ often grazes zero, so the plasmon can be many eV wide, and another zero could have counted. Its energy hasn't been tested against measurement."], "structure": {"cell": {"a": 4.337, "c": 6.138}, "sites": [["Mg", "1a", 0, 0, 0], ["Rh", "4i", 0, 0.5, 0.2455], ["Zn", "1b", 0, 0, 0.5], ["Zn", "1c", 0.5, 0.5, 0], ["In", "1d", 0.5, 0.5, 0.5]], "relaxed_in": "r²SCAN", "starting_structure": "a calculated one from the Open Quantum Materials Database"}, "values": {"unscreened_plasma_energy_of_free_electrons_eV": 6.26, "least_unscreened_plasma_energy_over_polarisations_eV": 6.2, "polarisation_of_plasmon_and_onset": "none, as they are those of the mean ε", "lowest_plasmon_eV": 15.34, "interband_onset_eV": null, "reflectance_percent": {"450 nm": 52, "550 nm": 51, "633 nm": 50, "650 nm": 51}, "permittivity_at_633_nm": {"ε1": -1.3, "ε2": 15}, "interband_ε2": {"0.5 eV": 24, "0.75 eV": 20, "1 eV": 14, "1.25 eV": 12, "1.5 eV": 12, "2 eV": 14, "3 eV": 10, "5 eV": 4.6}, "plasmonic_quality_−ε1/ε2_at_633_nm": 0.09, "colour_CIELAB": {"L*": 77, "a*": -1, "b*": -1, "C*": 1}, "sunlight_absorbed_by_an_opaque_piece_percent": 38, "daylight_through_a_10_nm_film_percent": 29, "width_of_hyperbolic_range_eV": 0.0, "absorption_of_a_small_sphere_in_water_um2_per_um3": {"400 to 700 nm": 20, "700 to 1350 nm": 7.9}, "mean_interband_ε2_from_800_to_2500_nm": 16}, "ground_state": {"method": "r²SCAN", "program": "dft", "energy_above_hull_meV_per_atom": 35, "magnetic_order": "none"}, "notes_on_the_results": {"notes": ["The free electrons' plasma energy is 6.26 eV (6.2 across c and 6.4 along c). The mean ε₁ first rises through zero at 4.32 eV, but with an ε₂ of 5.2 that is too damped to count as a plasmon. The lowest zero that is sharp, or has little loss, is the plasmon at 15.34 eV.", "Up to 8 eV, the mean ε₂ of the transitions between bands has local peaks of 15 at 2.3 eV and 7.2 at 5.5 eV. It is already over 1 at 0.3 eV, the lowest energy that is looked at, so no onset is given. A clear window, in which it stays under 1 just above the plasmon, is looked for only where the plasmon lies under 5 eV.", "Between 0.5 and 5 eV, a small sphere of it in water absorbs with its most prominent peak at 4.08 eV, where its cross-section for each volume is 64 μm² per μm³ and ε is −0.92 + 5.5i. The sphere's plasmon needs ε₁ near −3.5 and a small ε₂.", "From 4.30 eV to 4.45 eV, ε₁ is negative for one polarisation and positive for another, and that is the widest of several such stretches. But to count as hyperbolic it has to be larger in size than ε₂ in both, and no such range is 0.05 eV wide. Within that stretch it comes nearest at 4.35 eV, where ε is 0.25 + 5.2i across c and −0.21 + 5.0i along c."]}, "run_times": {"this_property": ["r²SCAN single point with independent-particle optics (8 atoms, 490 k-points, 245-point k-mesh for the optics, 115 bands, k·p interpolation between the k-points): 73 s on 4 vCPUs (AMD EPYC)."]}}